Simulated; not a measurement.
{"formula": "Ca4LuO(BO3)3", "space_group": "Cm", "property": "electric field gradients and quadrupole couplings", "method": {"name": "r²SCAN", "program": "dft", "known_error": "In our tests on 74 crystals, 83 quadrupole couplings of various elements lay typically 10% from the measured ones, and within 25% four times in five, though small ones can be far off."}, "notes": ["The gradients are for atoms at rest. Vzz is the tensor's principal value of largest size. A coupling is the size of eQVzz/h, for the isotope's tabulated quadrupole moment Q (Stone, IAEA, INDC(NDS)-0833, 2021). A site's number counts its element's sites in the structure's order.", "Spin–orbit coupling is left out, which can move the gradients at and beside Lu. In our tests it moved some heavy elements' by next to nothing, and Bi's in Bi₂Se₃ by over half.", "The remaining notes are on the crystal's structure and ground state.", "The gap in r²SCAN is typically 20 to 30% too narrow, by our tests."], "caution": "Some of these results are doubtful; see the notes after them.", "structure": {"cell": {"a": 8.043, "b": 15.949, "c": 3.487, "beta": 101.05}, "sites": [["Ca", "4b", 0, 0.1116, 0], ["Ca", "4b", 0.1177, 0.3172, 0.3208], ["Lu", "2a", 0.3632, 0, 0.6772], ["B", "2a", 0.7293, 0, 0.3715], ["B", "4b", 0.306, 0.1935, 0.752], ["O", "2a", 0.1943, 0, 0.1], ["O", "2a", 0.5545, 0, 0.2754], ["O", "4b", 0.146, 0.1745, 0.5559], ["O", "4b", 0.3158, 0.4253, 0.4194], ["O", "4b", 0.3318, 0.2677, 0.9531], ["O", "4b", 0.4395, 0.1386, 0.7441]], "relaxed_in": "r²SCAN", "starting_structure": "a calculated one from the Open Quantum Materials Database"}, "values": {"sites": {"Ca1": {"Vzz_1e21_V_per_m2": 2.25, "asymmetry": 0.31, "isotope": "43Ca", "quadrupole_coupling_size_MHz": 2.22, "highest_NQR_line_MHz": 0.47}, "Ca2": {"Vzz_1e21_V_per_m2": 1.18, "asymmetry": 0.47, "isotope": "43Ca", "quadrupole_coupling_size_MHz": 1.17, "highest_NQR_line_MHz": 0.244}, "Lu": {"Vzz_1e21_V_per_m2": -20.1, "asymmetry": 0.24, "isotope": "175Lu", "quadrupole_coupling_size_MHz": 1699, "highest_NQR_line_MHz": 362}, "B1": {"Vzz_1e21_V_per_m2": 2.78, "asymmetry": 0.04, "Vzz_axis": "along c", "isotope": "11B", "quadrupole_coupling_size_MHz": 2.73, "highest_NQR_line_MHz": 1.36}, "B2": {"Vzz_1e21_V_per_m2": 2.69, "asymmetry": 0.11, "Vzz_axis": "at 90° to its shortest bond (to O)", "isotope": "11B", "quadrupole_coupling_size_MHz": 2.64, "highest_NQR_line_MHz": 1.32}, "O1": {"Vzz_1e21_V_per_m2": -0.51, "asymmetry": 0.69, "isotope": "17O", "quadrupole_coupling_size_MHz": 0.314, "highest_NQR_line_MHz": 0.087}, "O2": {"Vzz_1e21_V_per_m2": -6.51, "asymmetry": 0.62, "isotope": "17O", "quadrupole_coupling_size_MHz": 4.03, "highest_NQR_line_MHz": 1.14}, "O3": {"Vzz_1e21_V_per_m2": -5.75, "asymmetry": 0.6, "isotope": "17O", "quadrupole_coupling_size_MHz": 3.56, "highest_NQR_line_MHz": 1.01}, "O4": {"Vzz_1e21_V_per_m2": -5.84, "asymmetry": 0.59, "isotope": "17O", "quadrupole_coupling_size_MHz": 3.62, "highest_NQR_line_MHz": 1.02}, "O5": {"Vzz_1e21_V_per_m2": -5.07, "asymmetry": 0.68, "isotope": "17O", "quadrupole_coupling_size_MHz": 3.14, "highest_NQR_line_MHz": 0.876}, "O6": {"Vzz_1e21_V_per_m2": 4.98, "asymmetry": 0.96, "isotope": "17O", "quadrupole_coupling_size_MHz": 3.08, "highest_NQR_line_MHz": 0.82}}}, "ground_state": {"method": "r²SCAN", "program": "dft", "energy_above_hull_meV_per_atom": 7, "magnetic_order": "none"}, "notes_on_the_results": {"notes": ["By Löwdin's projections, B1's p orbital along the axis of Vzz holds 0.54 electrons, and the two across it 0.65 each on average; B2's p orbital along the axis of Vzz holds 0.56 electrons, and the two across it 0.65 each on average. These counts move charge from anions to cations, so they compare only between sites with like neighbours, and to about 0.03 electron. In our tests an imbalance of under 0.2 electron followed the gradient poorly.", "Where the asymmetry is near 1, Vzz's sign and axis say little."]}, "run_times": {"this_property": ["r²SCAN single point with electric field gradients (18 atoms, 192 k-points): 12 s on 16 vCPUs (AMD EPYC).", "r²SCAN single point (18 atoms, 192 k-points): 21 s on 16 vCPUs (AMD EPYC).", "Together these used 8.8 vCPU-minutes."]}}